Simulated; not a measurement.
{"formula": "Mo2Fe3Ge", "space_group": "R-3m", "property": "Bader charges", "method": {"name": "r²SCAN, with Bader's analysis of the density", "program": "our DFT code", "known_error": "In our tests on over 100 crystals, our DFT code's and VASP's mean charges of an element differed by 0.01 e in the median, and by about 0.3 e at most, in perchlorates, where our DFT code's match a calculation with all the electrons."}, "notes": ["A Bader charge is not an oxidation state: in a salt it's usually smaller, and in an alloy it also counts how the atoms share the space.", "Our own script averages the atoms' charges, and gives any maximum of the density on a bond between two like atoms of a non-metal or metalloid to those atoms.", "Electrons between the atoms, as in an electride, count as an atom's unless the density has a maximum there.", "The remaining notes are on the crystal's structure and ground state.", "r²SCAN puts the magnetic metals Cr, Fe and Co too low in energy beside many of their compounds, so one that has been made can seem unstable, most of all where that element is among its competing phases.", "r²SCAN can give a metal moments that are too large, or that the real one lacks, and can choose the wrong order."], "structure": {"cell": {"a": 4.767, "c": 12.064}, "sites": [["Mo", "6c", 0, 0, 0.3751], ["Fe", "9d", 0.5, 0, 0.5], ["Ge", "3a", 0, 0, 0]], "relaxed_in": "r²SCAN", "starting_structure": "a calculated one from the Alexandria database"}, "values": {"mean_charges_e": {"Mo": 0.37, "Fe": -0.06, "Ge": -0.56}, "mean_basin_volumes_Å3": {"Mo": 15.5, "Fe": 11.3, "Ge": 14.3}}, "ground_state": {"method": "r²SCAN", "program": "our DFT code", "energy_above_hull_meV_per_atom": 57, "magnetic_order": "ferromagnetic"}, "run_times": {"this_property": ["Our DFT code, r²SCAN single point with Bader charges (6 atoms, 1,296 k-points, spin-polarised): 74 s on 4 vCPUs (AMD EPYC)."]}}